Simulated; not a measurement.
{"formula": "Cu2HgSiSe4", "space_group": "I-42m", "property": "spin–orbit splittings at the band edges", "method": {"name": "r²SCAN with spin–orbit coupling", "program": "dft", "known_error": "In our tests on 11 semiconductors with no atom heavier than tellurium, r²SCAN's split-off energies were typically 5% under the measured ones (in Carrier and Wei, arXiv:cond-mat/0403409), while its gaps are usually too narrow, and its spin splittings have had only one test against measurement (Sakano et al., arXiv:1205.3005)."}, "notes": ["The bands, and so the gap, were made self-consistent with spin–orbit coupling, with no atom moved.", "The remaining notes are on the crystal's structure and ground state.", "The ground state's two gaps alone don't show whether spin–orbit coupling has inverted the bands.", "r²SCAN puts Cu's and Ag's filled d levels too high, so such a compound's gap is typically 0.6 to 1.1 eV too narrow, and can close."], "caution": "Some of these results are doubtful; see the notes after them.", "structure": {"cell": {"a": 5.754, "c": 10.881}, "sites": [["Cu", "4d", 0, 0.5, 0.25], ["Hg", "2a", 0, 0, 0], ["Si", "2b", 0, 0, 0.5], ["Se", "8i", 0.2211, 0.2211, 0.3674]], "relaxed_in": "r²SCAN", "starting_structure": "a calculated one from the Alexandria database"}, "values": {"r²SCAN_gap_without_the_coupling_eV": 0.23, "r²SCAN_gap_with_the_coupling_eV": 0.19, "valence_top_at": "Γ", "conduction_bottom_at": "Γ", "valence_split_off_energy_eV": 0.11, "valence_spin_splitting_meV": 2, "valence_spin_splitting_coefficient_α_eV_Å": 0.18, "conduction_spin_splitting_meV": 0, "conduction_spin_splitting_coefficient_α_eV_Å": 0.22}, "ground_state": {"method": "r²SCAN", "program": "dft", "energy_above_hull_meV_per_atom": 0, "magnetic_order": "none"}, "notes_on_the_results": {"notes": ["r²SCAN's gap with the coupling, 0.19 eV, is well under HSE06's with spin–orbit coupling, 0.87, which can make the spin splittings many times too large.", "Without the coupling, the valence edge at Γ has three levels within 25 meV. With it, the second pair of levels there lies 22 meV lower than the first, and the third 123 meV lower. That fits one threefold level which the crystal field has split, with a split-off energy of 111 meV, though the levels' orbitals weren't examined.", "Without the coupling, the conduction edge isn't a threefold level that lies clear of the other bands, so it gets no split-off energy.", "Spins at the valence edge: the band's two branches lie 2.1 meV apart. The edge lies 0.006 Å⁻¹ from Γ, where time reversal makes them meet, and under 1 meV higher than the band there. Near Γ they part by 2αk, with a linear coefficient α of 0.18 eV Å across [0 0 1] and next to nothing along it. The spins turn the opposite way to k as k goes round the point, in Dresselhaus's pattern. Their component along any one axis makes up at most 50% of their squared length, with each direction of k weighted by its splitting squared.", "Spins at the conduction edge: the band's two branches lie within 1 meV of each other. Near Γ they part by 2αk, with a linear coefficient α of 0.22 eV Å across [0 0 1] and next to nothing along it. The spins turn the opposite way to k as k goes round the point, in Dresselhaus's pattern. Their component along any one axis makes up at most 50% of their squared length, with each direction of k weighted by its splitting squared."]}, "run_times": {"this_property": ["r²SCAN+SOC single point with band energies (8 atoms, 75 k-points, with a search for the band edges): 70 s on 16 vCPUs (AMD EPYC)."]}}